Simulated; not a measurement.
{"formula": "NiUSe3", "space_group": "Pnma", "property": "electric field gradients and quadrupole couplings", "method": {"name": "r²SCAN", "program": "our DFT code", "known_error": "In our tests on 74 crystals, none a known magnet or with a U, 83 quadrupole couplings lay typically 10% from the measured ones, but small ones can be far off, and in four salts with nearly degenerate d orbitals Fe's Mössbauer splittings were mostly 1.6 to 3 times too large."}, "notes": ["The gradients are for atoms at rest. Vzz is the tensor's principal value of largest size. A coupling is the size of eQVzz/h, for the isotope's tabulated quadrupole moment Q (Stone, IAEA, INDC(NDS)-0833, 2021). A site's number counts its element's sites in the structure's order.", "Spin–orbit coupling is left out, which can move the gradients at and beside U. In our tests it moved some heavy elements' by next to nothing, and Bi's in Bi₂Se₃ by over half.", "The gradient at Ni is less sure than the known error says. In our repeats of gradients over 0.3 × 10²¹ V/m² that passed our other checks, our DFT code's and VASP's sizes differed by over a quarter at 17 of 48 sites of Ni and 12 of 44 of Ir, against 4% of all others.", "The gradients are those of the magnetic state, whose order, uneven filling of the orbitals or slight distortion can give a site a gradient or an asymmetry that the structure's symmetry forbids. Where it makes a site's atoms differ, the largest is given. An NQR line leaves out the hyperfine field of that order, which would split it.", "The remaining notes are on the crystal's structure and ground state.", "A partly filled 5f shell has several states in r²SCAN, and a calculation can end in one that is up to 0.1 eV per atom above the lowest, with another gap and another ranking of the magnetic orders.", "The ground state's moments on uranium are the spins alone, without the orbital moments that spin–orbit coupling brings. The real moments on uranium, and their order, may be quite different, or they may vanish.", "r²SCAN puts the filled 5f levels of uranium too high and the empty ones too low, which can close a gap, and then makes its magnetic order unreliable.", "r²SCAN can give a metal moments that are too large, or that the real one lacks, and can choose the wrong order."], "caution": "Some of these results are doubtful; see the notes after them.", "structure": {"cell": {"a": 7.921, "b": 8.762, "c": 6.157}, "sites": [["Ni", "4a", 0, 0, 0], ["U", "4c", 0.1232, 0.25, 0.4274], ["Se", "4c", 0.4567, 0.25, 0.6366], ["Se", "8d", 0.1571, 0.5485, 0.6797]], "relaxed_in": "r²SCAN", "starting_structure": "a calculated one from the Materials Project"}, "values": {"sites": {"Ni": {"Vzz_1e21_V_per_m2": -11.8, "asymmetry": 0.14, "Vzz_axis": "at 82° to its shortest bond (to Se)", "isotope": "61Ni", "quadrupole_coupling_size_MHz": 46.1, "highest_NQR_line_MHz": 23.2}, "U": {"Vzz_1e21_V_per_m2": null}, "Se1": {"Vzz_1e21_V_per_m2": 15.2, "asymmetry": 0.87}, "Se2": {"Vzz_1e21_V_per_m2": 16.3, "asymmetry": 0.09}}}, "ground_state": {"method": "r²SCAN", "program": "our DFT code", "energy_above_hull_meV_per_atom": 45, "magnetic_order": "ferromagnetic", "kind_of_order_is_decided_in_this_method": false}, "notes_on_the_results": {"notes": ["In 10²¹ V/m², Vzz comes out as −7.13 (asymmetry 0.97) at U. That isn't given as a value, since the f shell may be partly filled, and this calculation can't be relied on for which of its orbitals are filled.", "Among the atoms of Ni, Vzz lies along 4 different directions.", "By Löwdin's projections, Ni's d orbitals hold 8.82 electrons, and dxy + dx²−y² − (dxz + dyz)/2 − dz² is −0.56, with z along the axis of Vzz. These counts move charge from anions to cations, so they compare only between sites with like neighbours, and to about 0.03 electron. A positive imbalance makes Vzz more positive, but uneven p orbitals, which aren't counted, often outweigh it.", "At Se1 and Se2, a coarser mesh of k-points may change the gradient by up to a quarter, or by 0.04 × 10²¹ V/m² where it is small.", "Where the asymmetry is near 1, Vzz's sign and axis say little.", "The remaining notes are on the crystal's structure and ground state.", "Another structure of this formula, one built by analogy with a form of MnUSe₃, in space group Cmcm, lies 27 meV per atom below the crystal.", "The magnetic order is undecided, since the lowest states are too close to rank with confidence.", "The ground state's bands, in r²SCAN, touch or overlap only slightly, and that functional can close a real gap.", "Spin–orbit coupling takes the ground state's density of states at the Fermi level from 0.08 to 0.14 per eV per atom."]}, "run_times": {"this_property": ["Our DFT code, r²SCAN single point with electric field gradients, 2 runs (20 atoms, spin-polarised): 2.6 min (250 k-points) and 4.5 min (480 k-points) on 16 vCPUs (AMD EPYC).", "Our DFT code, r²SCAN single point (20 atoms, 240 k-points, spin-polarised): 3.4 min on 16 vCPUs (AMD EPYC).", "Together these used 2.8 vCPU-hours."]}}